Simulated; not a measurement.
{"subject": "A step of wet etching: the Si–O bond of Si(C₆H₅)(OH)₂–OSiH₃, attacked in water by HF, with 3 further water molecules", "context": "The cluster is a free molecule that stands for one site of a low-k film or a silane's monolayer, with no lattice to hold it. The etchant is met in dilute HF. Clusters and etchants are crossed systematically, so this needn't be a workable etch, and one step's rate isn't a film's etch rate.", "cluster_smiles": "O[Si:1](O)(c1ccccc1)[O:2][SiH3]", "etchant_smiles": "[FH:3]", "numbered_atoms": "1 is the centre, 2 leaves it, and 3 or an atom like it attacks. Protons on N, O, S and halogens are free to move, so the names are of the starting forms.", "total_charge": 0, "method": {"search": "A learned potential (OrbMol-v2), with a correction for the solvent that we fitted to DFT, searched at random for the complexes, intermediates and saddles, with protons passing directly or by way of the other molecules. It kept only paths on which the named etchant breaks the named bond, though a water may bind the centre too, and which leave the cluster's other bonds whole. So an attack by another of the molecules, on another bond or on a capping group may be faster. Most of that search ran on a quicker network that we taught to copy the potential, which then refined the lowest. All structures are closed shells, so no path by way of radicals, or of the solid's own electrons and holes, was searched.", "structures_and_vibrations": "B3LYP-D4 in PySCF, in a C-PCM continuum of water with SMD's radii (but at least 2 Å for metals), then converged the lowest candidates, followed each saddle downhill to both its ends by relaxations in short steps, and gave the vibrations, by differences of its forces. Its basis is def2-SVP on H to F, and def2-TZVP on heavier atoms without the main groups' f functions, with diffuse functions on N, chalcogens and halogens. Every structure, vibration and energy here is from DFT or beyond. ", "energies": "Final energies are single points by PySCF, in the def2-TZVPD basis with density fitting, in SMD's continuum of water at 25 °C, with SMD18's radii for Br and I and at least 2 Å for each metal. Elements past Kr have def2's scalar-relativistic core potentials, and there is no other relativity, no spin–orbit coupling and no counterpoise correction. The second continuum is C-PCM, with 1.2 times the van der Waals radii (1.32 Å for H, and at least 2.4 Å for metals) and no surface tensions. The values in a vacuum are on the same structures. There most ions with two or more negative charges don't bind their last electrons, which only the basis holds in. CCSD(T) is a composite estimate of its basis limit in a vacuum, with ωB97M-V's solvation energy added: Hartree–Fock in quadruple zeta, MP2's correlation extrapolated from triple and quadruple zeta (both by PySCF), and Psi4's DLPNO-CCSD(T) less its local MP2 in triple zeta, with its normal cut-offs, but for a tight one on pairs and looser ones on triples. The bases are jun-cc-pV(n+d)Z for H, B to F and Al to Cl, cc-pwCVnZ for the d block, and aug-cc-pwCVnZ less its highest diffuse shell for the heavier p block, with core potentials from Cu on. The d block's outer cores and the heavier p block's d shells are correlated, and other cores are frozen. On 14 small reactions of ours, the local approximation was 0.014 eV (0.6% of their mean size) from canonical CCSD(T) on average, and at most 0.04 eV (3%), and bound every complex a little too weakly.", "charges_and_bond_orders": "Charges, Wiberg's bond orders (both in intrinsic atomic orbitals) and frontier levels are ωB97M-V's in SMD. Atoms are numbered by their lines in that point's own structure, and angles are in degrees.", "free_energies": "A free energy adds to each method's energy the zero-point and thermal terms of a rigid rotor and harmonic oscillator, with Grimme's free-rotor entropy for soft modes, at 1 mol/L. Each state is the lowest arrangement that was found for it, with no symmetry number or entropy of conformers, so values are for one bond. Changes of conformer and of hydrogen bonds, the moves of protons away from an intermediate's centre or within the reactants' and products' complexes, and a metal's uptake of water are all taken to be fast.", "barriers_and_rates": "The barrier is the largest rise in free energy along the path, from the separate reactants, their complex, or any intermediate that is reached before that rise's top. B3LYP-D4, with estimated thermal terms, judges which minima off the path are so reached. But where such a minimum seemed deep enough to raise the barrier, and its way in lay within about 30 kJ/mol of that top, ωB97M-V at 25 °C settles it for all methods. Every method's barrier is along the path that is lowest by ωB97M-V, which needn't be its own lowest. Rates are Eyring's, with no tunnelling or recrossing. The continuum is that of pure water at 25 °C at every temperature, which is a rough stand-in for a hot or concentrated bath, and its own entropy is counted in the energy. Bringing molecules together costs a gas's entropy here, so a barrier from the separate reactants probably grows too fast with temperature, by roughly 15 kJ/mol in 100 K, and these rates give no reliable activation energy."}, "known_errors": "These calculations missed their check against measurements, in every method. On 31 measured rates of molecules in water, ωB97M-V's barriers are 13 kJ/mol (17%) off on average, which is over a hundredfold in rate. It orders 49 of 53 clearly different pairs of molecules' rates rightly, but its differences are about as far off as the measured ones are large. Against 19 etch rates of Si, Ge and their compounds, each taken as one site's barrier, it's 27 kJ/mol (30%) off, and orders only 16 of 21 clear pairs rightly, so it doesn't predict selectivities. Its 22 activation energies are 30 kJ/mol (51%) too low on average. No molecule tested an oxidation, fluoride's attack on Si, or any bond of Si or Ge but Si–O, and nothing tested HfO₂, ZrO₂, a low-k film or any III–V compound but AlN. For Si–O bonds, ωB97M-V's barriers are 13 kJ/mol (19%) too high on average for four methylsiloxanes with H₃O⁺ and OH⁻, but 30 (30%) too low against six etch rates of silica. In our own tests, three new searches in place of the one, with an earlier and less thorough way of following them up, moved 102 barriers by 4 kJ/mol (6%) on average, 13 of them by over 10, and by at most 26. Converging and vibrating the structures again in a triple-zeta basis on every atom moved 21 smaller cases' barriers by 1.2 kJ/mol (1.4%) on average, and by at most 4. The forces leave out the grid's response. Adding it, on a finer grid, moved 34 structures' free energies by 0.3 kJ/mol on average (0.4% of a typical barrier), and by at most 3.", "separate_reactants": {"about": "The zero of every level is the cluster alone at 1 mol/L, and the etchant together with its waters at 1 mol/L, each in the continuum.", "cluster": {"centre": "Si2", "centre's_charge": 1.84, "centre's_neighbours": [{"atoms": "Si2–O4", "group": "O(Si), which leaves", "length_ang": 1.632, "bond_order": 0.72, "charge": -1.02, "hydrogen_bonds_accepted": 0}, {"atoms": "Si2–O1", "group": "OH", "length_ang": 1.642, "bond_order": 0.77, "charge": -0.91, "hydrogen_bonds_accepted": 0, "angle_from_the_leaving_atom": 111}, {"atoms": "Si2–O3", "group": "OH", "length_ang": 1.648, "bond_order": 0.75, "charge": -0.91, "hydrogen_bonds_accepted": 0, "angle_from_the_leaving_atom": 103}, {"atoms": "Si2–C6", "group": "C(C)(C)", "length_ang": 1.848, "bond_order": 0.75, "charge": -0.46, "angle_from_the_leaving_atom": 111}], "highest_filled_eV": -9.468, "lowest_empty_eV": 0.739}, "etchant_with_its_waters": {"molecules": "HF + 3 H₂O", "highest_filled_eV": -11.694}}, "mechanism": "associative: the centre takes a new group, and the bond breaks afterwards", "lowest_path_found": [{"point": "the reactants' complex", "molecules": "Si₂C₆H₁₀O₃ + HF + 3 H₂O", "free_energy_at_25_C_kJ_per_mol": {"ωB97M-V": 12.5, "PBE0-D3(BJ)": 5.9, "r²SCAN-D4": 5.1, "LC-ωPBE-D3(BJ)": 9.5, "ωB97M-V in C-PCM": 15.3}, "energy_without_thermal_terms_by_ωB97M-V_kJ_per_mol": -36.7, "centre": "Si2", "centre's_charge": 1.83, "centre's_neighbours": [{"atoms": "Si2–O10", "group": "O(Si), which leaves", "length_ang": 1.633, "bond_order": 0.73, "charge": -1.01, "hydrogen_bonds_accepted": 0}, {"atoms": "Si2–O1", "group": "OH", "length_ang": 1.63, "bond_order": 0.79, "charge": -0.93, "hydrogen_bonds_accepted": 0, "angle_from_the_leaving_atom": 105}, {"atoms": "Si2–O3", "group": "OH", "length_ang": 1.655, "bond_order": 0.72, "charge": -0.88, "hydrogen_bonds_accepted": 1, "angle_from_the_leaving_atom": 109}, {"atoms": "Si2–C4", "group": "C(C)(C)", "length_ang": 1.851, "bond_order": 0.75, "charge": -0.46, "angle_from_the_leaving_atom": 112}]}, {"point": "saddle 1", "what": "Between the two ends of its descents, Si2–F12 forms.", "unstable_mode_per_cm": "158i", "that_mode_mostly_changes": ["Si2–F12"], "free_energy_at_25_C_kJ_per_mol": {"ωB97M-V": 52.4, "PBE0-D3(BJ)": 54.5, "r²SCAN-D4": 47.3, "LC-ωPBE-D3(BJ)": 53.9, "ωB97M-V in C-PCM": 62.2}, "energy_without_thermal_terms_by_ωB97M-V_kJ_per_mol": -12.6, "centre": "Si2", "centre's_charge": 1.81, "centre's_neighbours": [{"atoms": "Si2–O10", "group": "O(Si), which leaves", "length_ang": 1.69, "bond_order": 0.63, "charge": -1.03, "hydrogen_bonds_accepted": 0}, {"atoms": "Si2–O1", "group": "OH", "length_ang": 1.656, "bond_order": 0.75, "charge": -0.91, "hydrogen_bonds_accepted": 0, "angle_from_the_leaving_atom": 97}, {"atoms": "Si2–O3", "group": "OH", "length_ang": 1.675, "bond_order": 0.7, "charge": -0.87, "hydrogen_bonds_accepted": 1, "angle_from_the_leaving_atom": 98}, {"atoms": "Si2–C4", "group": "C(C)(C)", "length_ang": 1.861, "bond_order": 0.72, "charge": -0.43, "angle_from_the_leaving_atom": 101}, {"atoms": "Si2–F12", "group": "F", "length_ang": 2.167, "bond_order": 0.22, "charge": -0.64, "hydrogen_bonds_accepted": 1, "angle_from_the_leaving_atom": 175}]}, {"point": "intermediate 1", "what": "an adduct", "molecules": "Si₂C₆H₁₀O₃F⁻ + H₃O⁺ + 2 H₂O", "free_energy_at_25_C_kJ_per_mol": {"ωB97M-V": 44.4, "PBE0-D3(BJ)": 46.4, "r²SCAN-D4": 39.0, "LC-ωPBE-D3(BJ)": 45.6, "ωB97M-V in C-PCM": 52.6}, "energy_without_thermal_terms_by_ωB97M-V_kJ_per_mol": -27.0, "centre": "Si2", "centre's_charge": 1.81, "centre's_neighbours": [{"atoms": "Si2–O10", "group": "O(Si), which leaves", "length_ang": 1.805, "bond_order": 0.48, "charge": -0.99, "hydrogen_bonds_accepted": 1}, {"atoms": "Si2–O1", "group": "OH", "length_ang": 1.698, "bond_order": 0.67, "charge": -0.88, "hydrogen_bonds_accepted": 1, "angle_from_the_leaving_atom": 89}, {"atoms": "Si2–O3", "group": "OH", "length_ang": 1.681, "bond_order": 0.71, "charge": -0.9, "hydrogen_bonds_accepted": 0, "angle_from_the_leaving_atom": 88}, {"atoms": "Si2–C4", "group": "C(C)(C)", "length_ang": 1.877, "bond_order": 0.7, "charge": -0.42, "angle_from_the_leaving_atom": 92}, {"atoms": "Si2–F12", "group": "F", "length_ang": 1.758, "bond_order": 0.47, "charge": -0.67, "hydrogen_bonds_accepted": 0, "angle_from_the_leaving_atom": 176}]}, {"point": "saddle 2", "what": "Between the two ends of its descents, H26 moves from O13 to O10.", "unstable_mode_per_cm": "521i", "that_mode_mostly_changes": ["O13–H26", "O10–H26"], "free_energy_at_25_C_kJ_per_mol": {"ωB97M-V": 38.7, "PBE0-D3(BJ)": 40.2, "r²SCAN-D4": 33.2, "LC-ωPBE-D3(BJ)": 38.8, "ωB97M-V in C-PCM": 43.2}, "energy_without_thermal_terms_by_ωB97M-V_kJ_per_mol": -24.8, "note": "By ωB97M-V, with the thermal terms, it lies under a neighbouring minimum, and so is no barrier from that side.", "centre": "Si2", "centre's_charge": 1.82, "centre's_neighbours": [{"atoms": "Si2–O10", "group": "OH(Si), which leaves", "length_ang": 1.878, "bond_order": 0.41, "charge": -0.91, "hydrogen_bonds_accepted": 0}, {"atoms": "Si2–O1", "group": "OH", "length_ang": 1.687, "bond_order": 0.69, "charge": -0.88, "hydrogen_bonds_accepted": 1, "angle_from_the_leaving_atom": 87}, {"atoms": "Si2–O3", "group": "OH", "length_ang": 1.672, "bond_order": 0.72, "charge": -0.89, "hydrogen_bonds_accepted": 0, "angle_from_the_leaving_atom": 85}, {"atoms": "Si2–C4", "group": "C(C)(C)", "length_ang": 1.871, "bond_order": 0.71, "charge": -0.43, "angle_from_the_leaving_atom": 91}, {"atoms": "Si2–F12", "group": "F", "length_ang": 1.73, "bond_order": 0.49, "charge": -0.65, "hydrogen_bonds_accepted": 0, "angle_from_the_leaving_atom": 175}], "other_changing_bonds": [{"atoms": "O10–H26", "length_ang": 1.187, "bond_order": 0.43}, {"atoms": "O13–H26", "length_ang": 1.229, "bond_order": 0.4}]}, {"point": "intermediate 2", "what": "an adduct", "molecules": "Si₂C₆H₁₁O₃F + 3 H₂O", "free_energy_at_25_C_kJ_per_mol": {"ωB97M-V": 36.7, "PBE0-D3(BJ)": 42.0, "r²SCAN-D4": 36.6, "LC-ωPBE-D3(BJ)": 39.8, "ωB97M-V in C-PCM": 38.9}, "energy_without_thermal_terms_by_ωB97M-V_kJ_per_mol": -28.5, "centre": "Si2", "centre's_charge": 1.83, "centre's_neighbours": [{"atoms": "Si2–O10", "group": "OH(Si), which leaves", "length_ang": 1.951, "bond_order": 0.35, "charge": -0.86, "hydrogen_bonds_accepted": 0}, {"atoms": "Si2–O1", "group": "OH", "length_ang": 1.678, "bond_order": 0.7, "charge": -0.88, "hydrogen_bonds_accepted": 1, "angle_from_the_leaving_atom": 86}, {"atoms": "Si2–O3", "group": "OH", "length_ang": 1.665, "bond_order": 0.72, "charge": -0.89, "hydrogen_bonds_accepted": 0, "angle_from_the_leaving_atom": 83}, {"atoms": "Si2–C4", "group": "C(C)(C)", "length_ang": 1.865, "bond_order": 0.72, "charge": -0.43, "angle_from_the_leaving_atom": 90}, {"atoms": "Si2–F12", "group": "F", "length_ang": 1.709, "bond_order": 0.51, "charge": -0.64, "hydrogen_bonds_accepted": 0, "angle_from_the_leaving_atom": 175}]}, {"point": "saddle 3", "what": "Between the two ends of its descents, Si2–O10 breaks.", "unstable_mode_per_cm": "127i", "that_mode_mostly_changes": ["Si2–O10"], "free_energy_at_25_C_kJ_per_mol": {"ωB97M-V": 39.1, "PBE0-D3(BJ)": 46.3, "r²SCAN-D4": 41.7, "LC-ωPBE-D3(BJ)": 45.4, "ωB97M-V in C-PCM": 38.7}, "energy_without_thermal_terms_by_ωB97M-V_kJ_per_mol": -22.3, "centre": "Si2", "centre's_charge": 1.86, "centre's_neighbours": [{"atoms": "Si2–O10", "group": "OH(Si), which leaves", "length_ang": 2.313, "bond_order": 0.18, "charge": -0.88, "hydrogen_bonds_accepted": 0}, {"atoms": "Si2–O1", "group": "OH", "length_ang": 1.657, "bond_order": 0.72, "charge": -0.87, "hydrogen_bonds_accepted": 1, "angle_from_the_leaving_atom": 80}, {"atoms": "Si2–O3", "group": "OH", "length_ang": 1.646, "bond_order": 0.75, "charge": -0.89, "hydrogen_bonds_accepted": 0, "angle_from_the_leaving_atom": 78}, {"atoms": "Si2–C4", "group": "C(C)(C)", "length_ang": 1.85, "bond_order": 0.75, "charge": -0.44, "angle_from_the_leaving_atom": 83}, {"atoms": "Si2–F12", "group": "F", "length_ang": 1.662, "bond_order": 0.57, "charge": -0.61, "hydrogen_bonds_accepted": 0, "angle_from_the_leaving_atom": 176}]}, {"point": "the products' complex", "molecules": "SiC₆H₇O₂F + SiH₄O + 3 H₂O", "free_energy_at_25_C_kJ_per_mol": {"ωB97M-V": 7.6, "PBE0-D3(BJ)": 6.1, "r²SCAN-D4": 4.6, "LC-ωPBE-D3(BJ)": 11.9, "ωB97M-V in C-PCM": 7.7}, "energy_without_thermal_terms_by_ωB97M-V_kJ_per_mol": -54.2, "centre": "Si2", "centre's_charge": 1.88, "centre's_neighbours": [{"atoms": "Si2–O10", "group": "OH(Si), which leaves", "length_ang": 3.498, "bond_order": 0, "charge": -0.9, "hydrogen_bonds_accepted": 1}, {"atoms": "Si2–O1", "group": "OH", "length_ang": 1.622, "bond_order": 0.81, "charge": -0.93, "hydrogen_bonds_accepted": 0}, {"atoms": "Si2–O3", "group": "OH", "length_ang": 1.639, "bond_order": 0.76, "charge": -0.9, "hydrogen_bonds_accepted": 1}, {"atoms": "Si2–C4", "group": "C(C)(C)", "length_ang": 1.844, "bond_order": 0.77, "charge": -0.47}, {"atoms": "Si2–F12", "group": "F", "length_ang": 1.622, "bond_order": 0.61, "charge": -0.59, "hydrogen_bonds_accepted": 0}], "imaginary_modes_counted_as_real_per_cm": ["8i"]}], "barrier": {"at_25_C_kJ_per_mol": {"ωB97M-V": 52.4, "PBE0-D3(BJ)": 54.5, "r²SCAN-D4": 47.3, "LC-ωPBE-D3(BJ)": 53.9, "ωB97M-V in C-PCM": 62.2}, "range_over_the_methods_kJ_per_mol": 14.9, "that_range_as_percent_of_ωB97M-V's_barrier": 28, "by_ωB97M-V_it_runs": "from the separate reactants to saddle 1", "its_parts_by_ωB97M-V_kJ_per_mol": {"energy_in_a_vacuum": -9.0, "the_continuum": -3.5, "zero_point_energy": 9.0, "thermal_enthalpy": -1.9, "minus_T_times_entropy": 57.9}, "the_same_rise_by_the_structures'_B3LYP-D4_kJ_per_mol": 59.2}, "rates": [{"celsius": 25, "barrier_by_ωB97M-V_kJ_per_mol": 52.4, "log10_of_the_rate_per_second_with_1_mol_per_L_of_etchant": {"ωB97M-V": 3.6, "PBE0-D3(BJ)": 3.2, "r²SCAN-D4": 4.5, "LC-ωPBE-D3(BJ)": 3.3, "ωB97M-V in C-PCM": 1.9}, "log10_of_the_dilute_rate_constant_from_the_separate_reactants_by_ωB97M-V_L_per_mol_s": 3.6}, {"celsius": 80, "barrier_by_ωB97M-V_kJ_per_mol": 63.5, "log10_of_the_rate_per_second_with_1_mol_per_L_of_etchant": {"ωB97M-V": 3.5, "PBE0-D3(BJ)": 3.2, "r²SCAN-D4": 4.2, "LC-ωPBE-D3(BJ)": 3.2, "ωB97M-V in C-PCM": 2.0}}], "net_reaction": {"about": "That bond's reaction with the neutral reagent, between separate molecules in the continuum with no explicit water, each at 1 mol/L but for water, which is pure. Against eight measured equilibria, ωB97M-V's net reactions are 28 kJ/mol (109%) too favourable for the four in which HF replaces a borate's OH, and 6 (47%) off on average for the rest. Against the NBS tables (Wagman et al., J. Phys. Chem. Ref. Data 11, Suppl. 2, 1982), ωB97M-V in SMD hydrates a lone HF 14 kJ/mol (43%) too weakly, and a water 4 kJ/mol (16%) too strongly, which by itself makes the side with HF too high.", "smiles": "F + O[Si](O)(O[SiH3])c1ccccc1 >> O[SiH3] + O[Si](O)(F)c1ccccc1", "free_energy_at_25_C_kJ_per_mol": {"ωB97M-V": -29.3, "PBE0-D3(BJ)": -26.8, "r²SCAN-D4": -31.9, "LC-ωPBE-D3(BJ)": -25.0, "CCSD(T)": -27.3, "ωB97M-V in C-PCM": -26.1}, "energy_without_thermal_terms_by_ωB97M-V_kJ_per_mol": -24.1}, "other_saddles_or_held_points": {"about": "These are the structures' own B3LYP-D4 energies, with no thermal terms, above the reactants' complex. None is on the paths above.", "list": [{"between": ["intermediate 1", "an adduct"], "is_a_saddle": true, "energy_kJ_per_mol": 44.3, "changing_bonds_ang": ["O–H 1.15", "O–H 1.27"]}, {"between": ["the reactants' complex", "an adduct"], "is_a_saddle": true, "energy_kJ_per_mol": 59.7, "changing_bonds_ang": ["Si–F 1.89", "O–H 1.60", "F–H 1.51", "O–H 1.18", "O–H 1.24"]}]}, "starts_in_the_search": 7224, "series": ["Si(OH)₂R–OSiH₃, in which what changes is the group R on the centre", "Si(C₆H₅)(OH)₂–OSiH₃ with each etchant"], "structures_ang": {"the separate cluster": ["O -2.459 1.404 0.023", "Si -1.330 0.596 0.899", "O -1.122 1.272 2.387", "O -1.828 -0.916 1.258", "Si -1.733 -2.525 0.921", "C 0.217 0.562 -0.112", "C 0.314 1.187 -1.370", "C 1.500 1.130 -2.109", "C 2.609 0.443 -1.602", "C 2.530 -0.185 -0.354", "C 1.345 -0.126 0.383", "H -3.329 1.577 0.413", "H -0.831 2.196 2.429", "H -3.106 -3.080 0.894", "H -1.080 -2.733 -0.394", "H -0.943 -3.199 1.979", "H -0.545 1.724 -1.779", "H 1.559 1.621 -3.084", "H 3.536 0.398 -2.180", "H 3.395 -0.722 0.045", "H 1.301 -0.623 1.356"], "the reactants' complex": ["O 0.411 0.948 2.621", "Si 0.907 1.265 1.101", "O 2.369 0.569 0.760", "C -0.261 0.641 -0.193", "C 0.188 0.271 -1.476", "C -0.713 -0.145 -2.460", "C -2.083 -0.191 -2.180", "C -2.549 0.175 -0.911", "C -1.643 0.585 0.074", "O 1.062 2.890 1.043", "Si 0.931 4.260 0.139", "F -0.037 -1.564 3.159", "O 0.342 -2.972 1.319", "O 2.437 -2.070 -0.033", "O -1.801 -3.038 -0.269", "H 0.237 -0.001 2.858", "H 3.150 0.826 1.275", "H 1.254 0.306 -1.713", "H -0.347 -0.432 -3.449", "H -2.789 -0.514 -2.949", "H -3.618 0.139 -0.688", "H -2.021 0.863 1.061", "H 2.190 4.488 -0.611", "H -0.197 4.132 -0.815", "H 0.687 5.395 1.058", "H 0.143 -2.241 2.256", "H 1.123 -2.638 0.784", "H -2.000 -2.163 -0.647", "H 2.268 -2.086 -0.987", "H 2.469 -1.114 0.202", "H -1.661 -3.613 -1.039", "H -0.450 -2.974 0.709"], "saddle 1": ["O -0.699 1.465 2.860", "Si 0.255 1.142 1.546", "O 1.858 0.726 1.797", "C -0.525 0.455 0.002", "C -1.895 0.140 -0.062", "C -2.478 -0.297 -1.256", "C -1.696 -0.431 -2.411", "C -0.330 -0.124 -2.364", "C 0.246 0.318 -1.168", "O 0.512 2.750 1.089", "Si 0.110 3.795 -0.101", "F -0.038 -0.866 2.302", "O 0.855 -2.681 1.024", "O 2.992 -1.359 0.409", "O -0.594 -3.285 -1.061", "H -0.951 0.661 3.337", "H 2.452 1.485 1.688", "H -2.518 0.237 0.831", "H -3.544 -0.534 -1.287", "H -2.150 -0.771 -3.345", "H 0.286 -0.230 -3.260", "H 1.312 0.559 -1.152", "H 0.287 5.177 0.412", "H 0.985 3.617 -1.288", "H -1.302 3.619 -0.528", "H 0.408 -1.883 1.593", "H 1.736 -2.287 0.704", "H 0.282 -2.886 0.216", "H 3.790 -1.661 0.871", "H 2.676 -0.570 0.915", "H -0.939 -2.487 -1.501", "H -1.383 -3.793 -0.812"], "intermediate 1": ["O 2.652 -0.449 -0.062", "Si 1.271 -1.318 -0.530", "O 1.180 -2.992 -0.409", "C -0.183 -0.323 -1.176", "C -1.504 -0.781 -1.020", "C -2.590 -0.044 -1.506", "C -2.374 1.185 -2.142", "C -1.066 1.664 -2.297", "C 0.014 0.910 -1.825", "O 0.674 -1.224 1.171", "Si 0.565 -2.415 2.305", "F 1.955 -1.478 -2.142", "O 0.137 1.104 1.979", "O 2.291 2.043 0.965", "O -2.004 2.189 1.016", "H 3.281 -0.353 -0.793", "H 1.489 -3.457 -1.200", "H -1.694 -1.730 -0.509", "H -3.608 -0.423 -1.382", "H -3.220 1.767 -2.517", "H -0.890 2.624 -2.788", "H 1.028 1.297 -1.962", "H -0.491 -3.408 1.987", "H 1.853 -3.123 2.510", "H 0.196 -1.747 3.580", "H 0.286 0.131 1.637", "H -0.706 1.500 1.565", "H 0.956 1.614 1.635", "H 2.980 2.245 1.617", "H 2.529 1.154 0.590", "H -2.234 1.854 0.130", "H -2.774 1.984 1.570"], "saddle 2": ["O 2.664 -0.606 0.180", "Si 1.332 -1.253 -0.630", "O 1.098 -2.903 -0.763", "C 0.007 -0.056 -1.188", "C -1.339 -0.451 -1.282", "C -2.327 0.440 -1.720", "C -1.984 1.757 -2.053", "C -0.651 2.171 -1.953", "C 0.332 1.270 -1.533", "O 0.509 -1.433 1.047", "Si 0.101 -2.851 1.828", "F 2.182 -1.198 -2.136", "O 0.040 0.618 2.233", "O 2.334 1.768 1.550", "O -2.150 1.852 1.334", "H 3.410 -0.440 -0.416", "H 1.459 -3.298 -1.569", "H -1.629 -1.470 -1.011", "H -3.365 0.109 -1.797", "H -2.755 2.456 -2.388", "H -0.377 3.199 -2.208", "H 1.370 1.610 -1.472", "H -0.975 -3.579 1.121", "H 1.279 -3.724 2.025", "H -0.408 -2.425 3.156", "H 0.255 -0.423 1.616", "H -0.772 1.076 1.873", "H 0.829 1.197 2.031", "H 2.538 0.955 1.026", "H 2.244 2.474 0.891", "H -2.311 1.619 0.403", "H -2.939 1.542 1.806"], "intermediate 2": ["O 2.662 -0.390 -0.134", "Si 1.339 -1.277 -0.663", "O 1.250 -2.921 -0.411", "C -0.177 -0.322 -1.182", "C -1.470 -0.847 -1.007", "C -2.599 -0.138 -1.430", "C -2.453 1.124 -2.021", "C -1.174 1.666 -2.192", "C -0.048 0.944 -1.782", "O 0.729 -1.212 1.189", "Si 0.560 -2.508 2.248", "F 1.975 -1.444 -2.240", "O 0.160 1.047 2.096", "O 2.289 2.180 0.843", "O -2.258 1.965 1.222", "H 3.329 -0.265 -0.827", "H 1.549 -3.469 -1.151", "H -1.604 -1.825 -0.536", "H -3.596 -0.566 -1.295", "H -3.335 1.682 -2.348", "H -1.054 2.652 -2.648", "H 0.944 1.379 -1.932", "H -0.511 -3.423 1.804", "H 1.844 -3.221 2.408", "H 0.173 -1.889 3.538", "H 0.463 -0.260 1.557", "H -0.698 1.398 1.749", "H 0.874 1.609 1.704", "H 3.020 2.411 1.435", "H 2.507 1.282 0.500", "H -2.293 2.934 1.211", "H -2.397 1.704 0.294"], "saddle 3": ["O 2.292 -0.058 -0.507", "Si 1.185 -1.194 -0.987", "O 1.246 -2.677 -0.275", "C -0.471 -0.552 -1.501", "C -1.647 -1.293 -1.285", "C -2.894 -0.782 -1.658", "C -2.985 0.483 -2.250", "C -1.824 1.231 -2.475", "C -0.577 0.715 -2.106", "O 0.378 -0.734 1.130", "Si 0.180 -1.849 2.345", "F 1.867 -1.570 -2.456", "O 0.987 3.181 1.803", "O 2.915 1.243 1.835", "O -1.028 1.475 1.181", "H 3.009 0.111 -1.138", "H 1.645 -3.386 -0.801", "H -1.593 -2.275 -0.809", "H -3.798 -1.370 -1.482", "H -3.960 0.886 -2.535", "H -1.889 2.220 -2.937", "H 0.321 1.314 -2.283", "H -0.753 -2.932 1.954", "H 1.495 -2.421 2.706", "H -0.386 -1.136 3.519", "H 1.715 2.513 1.882", "H 0.909 3.581 2.682", "H -0.349 2.168 1.396", "H 2.808 0.642 2.588", "H 2.659 0.710 1.045", "H -1.283 1.643 0.260", "H -0.172 0.111 1.158"], "the products' complex": ["O -1.386 -1.617 0.825", "Si -0.129 -1.630 -0.201", "O -0.438 -0.868 -1.620", "C 1.385 -0.984 0.628", "C 1.406 -0.695 2.007", "C 2.547 -0.156 2.607", "C 3.686 0.106 1.837", "C 3.683 -0.175 0.466", "C 2.542 -0.716 -0.132", "O -0.425 1.737 -1.102", "Si 0.886 2.612 -0.582", "F 0.118 -3.163 -0.669", "O -2.959 -1.228 -2.756", "O -3.694 -0.725 -0.204", "O -2.757 1.843 0.138", "H -2.288 -1.350 0.500", "H -0.417 0.127 -1.553", "H 0.520 -0.888 2.617", "H 2.548 0.065 3.678", "H 4.576 0.533 2.306", "H 4.570 0.031 -0.138", "H 2.552 -0.921 -1.206", "H 0.591 4.067 -0.654", "H 1.249 2.270 0.814", "H 1.998 2.281 -1.497", "H -1.299 1.816 -0.612", "H -2.015 -1.171 -2.482", "H -3.077 -2.138 -3.069", "H -4.568 -1.041 0.072", "H -3.595 -0.954 -1.165", "H -3.160 0.945 0.057", "H -2.650 1.987 1.091"]}, "run_times": ["search by a learned potential (OrbMol-v2) plus a model of solvation (32 atoms): 812 s on 32 vCPUs (AMD EPYC).", "convergence of saddles, with the descents to their ends, by B3LYP-D4 in C-PCM water, in PySCF, 5 runs (32 atoms): 459 to 971 s each on 16 vCPUs (AMD EPYC, Intel Xeon).", "relaxation of the lowest candidates by B3LYP-D4 in C-PCM water, in PySCF, 5 runs (32 atoms): 64 to 677 s each on 16 vCPUs (AMD EPYC).", "vibrations by B3LYP-D4 in C-PCM water, in PySCF, 7 runs (32 atoms): 737 to 1,433 s each on 32 vCPUs (AMD EPYC).", "def2-TZVPD single points in PySCF, in four functionals in SMD water, and in ωB97M-V also in C-PCM and a vacuum, 9 runs (32 atoms): 848 to 1,078 s each on 8 vCPUs (AMD EPYC, Intel Xeon).", "search by a learned potential (OrbMol-v2) plus a model of solvation, 3 runs (11 to 21 atoms): 162 to 300 s each on 16 vCPUs (AMD EPYC).", "relaxation of the lowest candidates by B3LYP-D4 in C-PCM water, in PySCF (21 atoms): 355 s on 8 vCPUs (AMD EPYC).", "vibrations by B3LYP-D4 in C-PCM water, in PySCF, 2 runs (17 to 21 atoms): 210 to 444 s each on 16 vCPUs (AMD EPYC).", "relaxation of the lowest candidates by B3LYP-D4 in C-PCM water, in PySCF, 4 runs (2 to 17 atoms): 12 to 779 s each on 4 vCPUs (AMD EPYC).", "vibrations by B3LYP-D4 in C-PCM water, in PySCF, 3 runs (2 to 11 atoms): 7 to 113 s each on 4 vCPUs (AMD EPYC).", "search by a learned potential (OrbMol-v2) plus a model of solvation, 2 runs (2 to 6 atoms): 11 to 18 s each on 4 vCPUs (AMD EPYC).", "def2-TZVPD single points in PySCF, in four functionals in SMD water, and in ωB97M-V also in C-PCM and a vacuum, 5 runs (2 to 21 atoms): 11 to 406 s each on 4 vCPUs (AMD EPYC)."]}